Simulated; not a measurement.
{"formula": "NbCoIrZn", "space_group": "F-43m", "property": "relaxed structure and formation energy", "method": {"name": "r²SCAN", "program": "dft", "known_error": "On magnetic metals in our tests, it missed measured formation enthalpies by 0.08 eV per atom and volumes by 2% on average. Its competing phases and elements may have used any of our builds. Put on one zero, their energies agreed within 0.13 meV per atom in nine of ten, but about one magnetic run in fifty ended in another state."}, "notes": ["A learned potential took the relaxation's first steps, and DFT finished it. No distortion of lower symmetry was looked for, except any that an order of spins or orbitals brings, so the crystal may be unstable against one.", "The values with spin–orbit coupling rest on a further run, with no atom moved and the spins started along c. All the others leave it out.", "The hull is built from a list of measured and predicted phases of these elements, in the same method. Most of those were relaxed by a learned potential and then loosely by DFT, which in a few left the potential's cell as it was.", "In our tests the cohesive energies of 22 transition metals missed by 0.4 eV per atom on average, and a compound carries its elements' errors in proportion.", "The states at the Fermi level are averaged over about 0.1 eV.", "Our list of phases has no other structure of this formula, so none was compared.", "r²SCAN puts the magnetic metals Cr, Fe and Co too low in energy beside many of their compounds, so one that has been made can seem unstable, most of all where that element is among its competing phases. In our tests, the formation energies of CoSb, Co₂P, Zr₂Co, HfCo₂, FeGe, FeSi and Cr₃Si lay about 0.1 to 0.2 eV per atom above measured ones, but those of Pt's alloys with Cr or Fe (CrPt₃, FePt, FePt₃ and Fe₃Pt) lay about as far below.", "r²SCAN can give a metal moments that are too large, or that the real one lacks, and can choose the wrong order."], "caution": "Some of these results are doubtful; see the notes after them.", "structure": {"cell": {"a": 6.098}, "sites": [["Nb", "4a", 0, 0, 0], ["Co", "4c", 0.25, 0.25, 0.25], ["Ir", "4d", 0.75, 0.75, 0.75], ["Zn", "4b", 0.5, 0.5, 0.5]], "relaxed_in": "r²SCAN", "before_relaxation": {"source": "a calculated one from the Open Quantum Materials Database", "space_group": "F-43m", "cell": {"a": 6.113}, "sites": [["Nb", "4a", 0, 0, 0], ["Co", "4c", 0.25, 0.25, 0.25], ["Ir", "4d", 0.75, 0.75, 0.75], ["Zn", "4b", 0.5, 0.5, 0.5]]}}, "values": {"formation_energy_eV_per_atom": -0.393, "energy_above_hull_meV_per_atom": 0, "cohesive_energy_eV_per_atom": 5.33, "band_gap_eV": 0.0, "states_at_fermi_level_per_eV_per_atom": 0.33, "unenhanced_sommerfeld_coefficient_mJ_per_K2_per_mol_of_atoms": 0.78, "density_g_per_cm3": 11.99, "volume_Å3_per_atom": 14.17, "magnetic_order": "antiferromagnetic", "kind_of_order_is_decided_in_this_method": true, "net_moment_μB_per_formula_unit": 0.0, "formation_energy_with_spin_orbit_eV_per_atom": -0.388, "band_gap_with_spin_orbit_eV": 0.0, "states_at_fermi_level_with_spin_orbit_per_eV_per_atom": 0.34, "dimensions_of_bonding": 3, "is_polar": false, "nearest_neighbours_Å": {"Co–Zn": 2.64, "Nb–Co": 2.64, "Nb–Ir": 2.64}, "neighbours": {"Nb": "4 Co at 2.64 Å, 4 Ir at 2.64 Å and 6 Zn at 3.05 Å", "Co": "4 Nb at 2.64 Å, 4 Zn at 2.64 Å and 6 Ir at 3.05 Å", "Ir": "4 Nb at 2.64 Å, 4 Zn at 2.64 Å and 6 Co at 3.05 Å", "Zn": "4 Co at 2.64 Å, 4 Ir at 2.64 Å and 6 Nb at 3.05 Å"}, "lowest_mixture_of_other_formulas": [{"formula": "NbCo2Zn", "space_group": "Fm-3m", "share_of_atoms": 0.5, "formation_energy_eV_per_atom": -0.182, "structure_is_from": "the Materials Project"}, {"formula": "NbIr2Zn", "space_group": "I4/mmm", "share_of_atoms": 0.5, "formation_energy_eV_per_atom": -0.572, "structure_is_from": "Alexandria"}], "energy_above_that_mixture_meV_per_atom": -16}, "notes_on_the_results": {"notes": ["The formation energy is relative to bcc Nb, ferromagnetic fcc Co (lower in r²SCAN than its usual form), fcc Ir and hcp Zn.", "In its magnetic order, a distortion strains the crystal by up to 0.4%, which is averaged out in the structure that is given."]}, "run_times": {"relaxation_and_ground_state": ["The learned potential PET-OMat, first guess at the structure, which DFT may not use (4 atoms): 7 s on 4 vCPUs (Intel Xeon).", "r²SCAN single point, 8 runs: from 7 s (4 atoms, 6×6×6 k-mesh, spin-polarised) to 45 s (8 atoms, 768 k-points, spin-polarised) on 4 vCPUs (AMD EPYC), summing to 2.3 min.", "r²SCAN single point (16 atoms, 256 k-points, spin-polarised, light settings): 19 s on 16 vCPUs (AMD EPYC).", "r²SCAN relaxation (4 atoms, 9×9×9 k-mesh, spin-polarised, 5 steps): 14 s on 4 vCPUs (AMD EPYC).", "r²SCAN relaxation, 2 runs (spin-polarised): 12 s (4 atoms, 16×16×16 k-mesh, 3 steps) and 25 s (8 atoms, 768 k-points, 5 steps) on 16 vCPUs (AMD EPYC).", "r²SCAN single point with band energies (8 atoms, 768 k-points, bands at 193 k-points, spin-polarised): 21 s on 16 vCPUs (AMD EPYC).", "r²SCAN single point with density of states (8 atoms, 245 k-points, 1,960-point k-mesh for the density of states, spin-polarised): 22 s on 16 vCPUs (AMD EPYC).", "r²SCAN+SOC single point with density of states (8 atoms, 245 k-points, 1,960-point k-mesh for the density of states): 26 s on 16 vCPUs (AMD EPYC).", "Together these used 44 vCPU-minutes."]}}